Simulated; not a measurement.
{"series": "Gases in amorphous AlN", "what_changes": "the gas", "about": "These values are gathered from the members' own records, and the series may have further members that aren't given here. A pair of members is compared in the methods that have both. The methods disagree on it if two put it in opposite orders, each by more than any stated margin, and it's otherwise too close to tell if one is within that margin. Signs are counted likewise. A percentage is null where the mean size is within the margin. Agreement between methods doesn't show that they're right.", "quantities": [{"quantity": "the energy of solution at the lowest site, above the free gas, in eV", "methods_and_checks": ["Plane-wave PAW DFT in VASP 6.6.1, at Γ, as medians over up to five periodic amorphous cells of about 100 to 150 atoms, each with one whole, neutral molecule or atom of the gas. The cells were quenched by a learned potential, or built by bond switching with an assumed chemistry, and then relaxed by DFT. A learned potential proposed the sites and paths, with N₂ standing in for O₂ and NO, and r²SCAN+rVV10 converged those that decide. The other methods are single points at its structures, and r²SCAN alone lacks long-range dispersion. There is no zero-point or thermal term. Only the whole gas is followed. One that reacts with a film may be held more tightly, or pass through in another form, which these values leave out. r²SCAN+rVV10's medians, with zero-point energy, were compared with measurements by marks that were set beforehand. For He, Ne, H₂, O₂, Ar and N₂ in plain, melt-quenched amorphous SiO₂ they're 0.07 eV from silica glass's heats of solution on average, and five bind too strongly. That passes the mark of 0.1 eV, but is 64% of their mean size, so it shows little more than that they're small. SiO₂ of ordinary density that was built by bond switching does the same. No other member was checked."], "members": [{"member": "He", "note": "In 5 of 5 cells, r²SCAN+rVV10 gives 0.59, 0.25, 0.39, 0.55 and 0.65.", "r²SCAN+rVV10": 0.55, "rev-vdW-DF2": 0.59, "PBE0-D3(BJ)": 0.5, "r²SCAN": 0.6}, {"member": "Ne", "note": "In 5 of 5 cells, r²SCAN+rVV10 gives 1.16, 0.39, 0.62, 1.03 and 1.23. Doubts: the film settled round the gas.", "r²SCAN+rVV10": 1.03, "rev-vdW-DF2": 1.21, "PBE0-D3(BJ)": 1.14, "r²SCAN": 1.17}, {"member": "Ar", "note": "In 5 of 5 cells, r²SCAN+rVV10 gives 2.97, 1.63, 2.20, 3.35 and 2.74. Doubts: the film settled round the gas.", "r²SCAN+rVV10": 2.74, "rev-vdW-DF2": 2.76, "PBE0-D3(BJ)": 2.54, "r²SCAN": 3.03}, {"member": "Kr", "note": "In 5 of 5 cells, r²SCAN+rVV10 gives 3.65, 2.50, 3.23, 4.76 and 4.31.", "r²SCAN+rVV10": 3.65, "rev-vdW-DF2": 3.96, "PBE0-D3(BJ)": 3.21, "r²SCAN": 3.95}, {"member": "H₂", "note": "In 5 of 5 cells, r²SCAN+rVV10 gives 0.63, 0.14, 0.30, 0.58 and 0.66. Doubts: the gas sometimes reacted with the film in DFT.", "r²SCAN+rVV10": 0.58, "rev-vdW-DF2": 0.61, "PBE0-D3(BJ)": 0.4, "r²SCAN": 0.69}, {"member": "H₂O", "note": "In 5 of 5 cells, r²SCAN+rVV10 gives 0.32, -0.31, 1.61, 2.88 and 0.69. Doubts: the gas often reacted with the film in the learned potential.", "r²SCAN+rVV10": 0.69, "rev-vdW-DF2": 0.84, "PBE0-D3(BJ)": 0.63, "r²SCAN": 0.94}, {"member": "N₂", "note": "In 5 of 5 cells, r²SCAN+rVV10 gives 3.01, 1.45, 1.77, 3.02 and 2.52. Doubts: the gas sometimes reacted with the film in DFT, and often in the learned potential; the gas is partly an ion.", "r²SCAN+rVV10": 2.52, "rev-vdW-DF2": 2.4, "PBE0-D3(BJ)": 2.7, "r²SCAN": 2.86}], "agreement": {"margin": 0.05, "all methods but r²SCAN": {"on_each_member's_sign": {"agree": 7, "disagree": 0}, "on_each_pair's_order": {"agree": 19, "disagree": 1, "too_close_to_tell": 1}}, "all methods": {"on_each_member's_sign": {"agree": 7, "disagree": 0}, "on_each_pair's_order": {"agree": 19, "disagree": 2}}, "rev-vdW-DF2 against r²SCAN+rVV10": {"on_each_member's_sign": {"agree": 7, "disagree": 0}, "on_each_pair's_order": {"agree": 20, "disagree": 0, "too_close_to_tell": 1}, "mean_difference": 0.0871, "mean_absolute_difference_as_percent_of_the_mean_size": 7.2, "mean_absolute_difference_in_changes_between_members_as_percent_of_their_mean_size": 11.2}, "PBE0-D3(BJ) against r²SCAN+rVV10": {"on_each_member's_sign": {"agree": 7, "disagree": 0}, "on_each_pair's_order": {"agree": 19, "disagree": 1, "too_close_to_tell": 1}, "mean_difference": -0.0914, "mean_absolute_difference_as_percent_of_the_mean_size": 10.4, "mean_absolute_difference_in_changes_between_members_as_percent_of_their_mean_size": 16.9}, "r²SCAN against r²SCAN+rVV10": {"on_each_member's_sign": {"agree": 7, "disagree": 0}, "on_each_pair's_order": {"agree": 20, "disagree": 0, "too_close_to_tell": 1}, "mean_difference": 0.211, "mean_absolute_difference_as_percent_of_the_mean_size": 12.6, "mean_absolute_difference_in_changes_between_members_as_percent_of_their_mean_size": 9.1}}}, {"quantity": "the barrier to permeation, which is the highest energy on the lowest endless path minus the free gas's, in eV", "methods_and_checks": ["Plane-wave PAW DFT in VASP 6.6.1, at Γ, as medians over up to five periodic amorphous cells of about 100 to 150 atoms, each with one whole, neutral molecule or atom of the gas. The cells were quenched by a learned potential, or built by bond switching with an assumed chemistry, and then relaxed by DFT. A learned potential proposed the sites and paths, with N₂ standing in for O₂ and NO, and r²SCAN+rVV10 converged those that decide. The other methods are single points at its structures, and r²SCAN alone lacks long-range dispersion. There is no zero-point or thermal term. Only the whole gas is followed. One that reacts with a film may be held more tightly, or pass through in another form, which these values leave out. r²SCAN+rVV10's medians, with zero-point energy, were compared with measurements by marks that were set beforehand. Plain, melt-quenched amorphous SiO₂ passes, against silica glass. For He, Ne, H₂, O₂, Ar and N₂ the barriers to diffusion are off by 0.11 eV (14%) on average, and the permeabilities, at 200 to 1,000 °C, by a factor of 5. With Kr too, the permeabilities' activation energies are off by 0.16 eV (19%). Ar's barriers are too high, and O₂'s and N₂'s too low. SiO₂ of ordinary density that was built by bond switching is too open: its permeabilities are about 30 times too high, and their activation energies just miss their mark of 25%. A looser set of four barriers to diffusion, whose real films may differ from these cells, is off by 44%, and misses its mark of 35%. He's in amorphous ZrSiO₄ is within 1%, and water's is too low by under 10% in SiO₂ and by about a quarter in porous SiCOH, but H₂'s in hydrogenated carbon is six times too high. Against membranes that probably have pores or defects, with no mark, the activation energies of He and H₂ in SiC:H are six to eight times too high, and in the most methylated SiCOH, He's is about 20% too high and CO₂'s a third of the measured one. So a deposited film may pass a gas far more easily than these cells do. No other member was checked."], "members": [{"member": "He", "note": "In 5 of 5 cells, r²SCAN+rVV10 gives 2.18, 2.67, 2.64, 2.40 and 2.44. Doubts: the film settled round the gas.", "r²SCAN+rVV10": 2.44, "rev-vdW-DF2": 2.47, "PBE0-D3(BJ)": 2.34, "r²SCAN": 2.49}, {"member": "Ne", "note": "In 5 of 5 cells, r²SCAN+rVV10 gives 3.88, 4.07, 4.11, 3.70 and 4.02. Doubts: the film settled round the gas.", "r²SCAN+rVV10": 4.02, "rev-vdW-DF2": 4.22, "PBE0-D3(BJ)": 4.11, "r²SCAN": 4.15}, {"member": "Ar", "note": "In 5 of 5 cells, r²SCAN+rVV10 gives 8.13, 6.60, 7.37, 7.47 and 7.13. Doubts: a lower path may have been missed; a cell's value may be too low; the film settled round the gas.", "r²SCAN+rVV10": 7.37, "rev-vdW-DF2": 7.36, "PBE0-D3(BJ)": 7.03, "r²SCAN": 7.6}, {"member": "Kr", "note": "In 5 of 5 cells, r²SCAN+rVV10 gives 9.24, 8.58, 9.19, 9.03 and 8.57. Doubts: a lower path may have been missed.", "r²SCAN+rVV10": 9.03, "rev-vdW-DF2": 8.5, "PBE0-D3(BJ)": 8.49, "r²SCAN": 9.42}, {"member": "H₂", "note": "In 4 of 5 cells, r²SCAN+rVV10 gives 4.43, 3.89, 4.90 and 2.91. Doubts: the gas sometimes reacted with the film in DFT; the cells with no path may be the higher ones.", "r²SCAN+rVV10": 4.16, "rev-vdW-DF2": 4.11, "PBE0-D3(BJ)": 3.95, "r²SCAN": 4.25}], "agreement": {"margin": 0.05, "all methods but r²SCAN": {"on_each_member's_sign": {"agree": 5, "disagree": 0}, "on_each_pair's_order": {"agree": 9, "disagree": 1}}, "all methods": {"on_each_member's_sign": {"agree": 5, "disagree": 0}, "on_each_pair's_order": {"agree": 9, "disagree": 1}}, "rev-vdW-DF2 against r²SCAN+rVV10": {"on_each_member's_sign": {"agree": 5, "disagree": 0}, "on_each_pair's_order": {"agree": 9, "disagree": 1}, "mean_difference": -0.072, "mean_absolute_difference_as_percent_of_the_mean_size": 3.0, "mean_absolute_difference_in_changes_between_members_as_percent_of_their_mean_size": 9.3}, "PBE0-D3(BJ) against r²SCAN+rVV10": {"on_each_member's_sign": {"agree": 5, "disagree": 0}, "on_each_pair's_order": {"agree": 9, "disagree": 1}, "mean_difference": -0.22, "mean_absolute_difference_as_percent_of_the_mean_size": 4.7, "mean_absolute_difference_in_changes_between_members_as_percent_of_their_mean_size": 9.1}, "r²SCAN against r²SCAN+rVV10": {"on_each_member's_sign": {"agree": 5, "disagree": 0}, "on_each_pair's_order": {"agree": 10, "disagree": 0}, "mean_difference": 0.178, "mean_absolute_difference_as_percent_of_the_mean_size": 3.3, "mean_absolute_difference_in_changes_between_members_as_percent_of_their_mean_size": 5.0}}}, {"quantity": "the barrier to diffusion, which is the highest energy on the lowest endless path minus the lowest site's, in eV", "methods_and_checks": ["Plane-wave PAW DFT in VASP 6.6.1, at Γ, as medians over up to five periodic amorphous cells of about 100 to 150 atoms, each with one whole, neutral molecule or atom of the gas. The cells were quenched by a learned potential, or built by bond switching with an assumed chemistry, and then relaxed by DFT. A learned potential proposed the sites and paths, with N₂ standing in for O₂ and NO, and r²SCAN+rVV10 converged those that decide. The other methods are single points at its structures, and r²SCAN alone lacks long-range dispersion. There is no zero-point or thermal term. Only the whole gas is followed. One that reacts with a film may be held more tightly, or pass through in another form, which these values leave out. r²SCAN+rVV10's medians, with zero-point energy, were compared with measurements by marks that were set beforehand. Plain, melt-quenched amorphous SiO₂ passes, against silica glass. For He, Ne, H₂, O₂, Ar and N₂ the barriers to diffusion are off by 0.11 eV (14%) on average, and the permeabilities, at 200 to 1,000 °C, by a factor of 5. With Kr too, the permeabilities' activation energies are off by 0.16 eV (19%). Ar's barriers are too high, and O₂'s and N₂'s too low. SiO₂ of ordinary density that was built by bond switching is too open: its permeabilities are about 30 times too high, and their activation energies just miss their mark of 25%. A looser set of four barriers to diffusion, whose real films may differ from these cells, is off by 44%, and misses its mark of 35%. He's in amorphous ZrSiO₄ is within 1%, and water's is too low by under 10% in SiO₂ and by about a quarter in porous SiCOH, but H₂'s in hydrogenated carbon is six times too high. Against membranes that probably have pores or defects, with no mark, the activation energies of He and H₂ in SiC:H are six to eight times too high, and in the most methylated SiCOH, He's is about 20% too high and CO₂'s a third of the measured one. So a deposited film may pass a gas far more easily than these cells do. No other member was checked."], "members": [{"member": "He", "note": "In 5 of 5 cells, r²SCAN+rVV10 gives 1.59, 2.41, 2.25, 1.86 and 1.78. Doubts: the film settled round the gas.", "r²SCAN+rVV10": 1.86, "rev-vdW-DF2": 1.88, "PBE0-D3(BJ)": 1.82, "r²SCAN": 1.84}, {"member": "Ne", "note": "In 5 of 5 cells, r²SCAN+rVV10 gives 2.72, 3.68, 3.49, 2.67 and 2.78. Doubts: the film settled round the gas.", "r²SCAN+rVV10": 2.78, "rev-vdW-DF2": 2.83, "PBE0-D3(BJ)": 2.78, "r²SCAN": 2.78}, {"member": "Ar", "note": "In 5 of 5 cells, r²SCAN+rVV10 gives 5.16, 4.97, 5.17, 4.12 and 4.39. Doubts: a lower path may have been missed; a cell's value may be too low; the film settled round the gas.", "r²SCAN+rVV10": 4.97, "rev-vdW-DF2": 4.84, "PBE0-D3(BJ)": 4.87, "r²SCAN": 4.94}, {"member": "Kr", "note": "In 5 of 5 cells, r²SCAN+rVV10 gives 5.59, 6.09, 5.96, 4.27 and 4.26. Doubts: a lower path may have been missed.", "r²SCAN+rVV10": 5.59, "rev-vdW-DF2": 5.24, "PBE0-D3(BJ)": 5.49, "r²SCAN": 5.62}, {"member": "H₂", "note": "In 4 of 5 cells, r²SCAN+rVV10 gives 3.80, 3.75, 4.32 and 2.26. Doubts: the gas sometimes reacted with the film in DFT; the cells with no path may be the higher ones.", "r²SCAN+rVV10": 3.77, "rev-vdW-DF2": 3.69, "PBE0-D3(BJ)": 3.73, "r²SCAN": 3.76}], "agreement": {"margin": 0.05, "all methods but r²SCAN": {"on_each_member's_sign": {"agree": 5, "disagree": 0}, "on_each_pair's_order": {"agree": 10, "disagree": 0}}, "all methods": {"on_each_member's_sign": {"agree": 5, "disagree": 0}, "on_each_pair's_order": {"agree": 10, "disagree": 0}}, "rev-vdW-DF2 against r²SCAN+rVV10": {"on_each_member's_sign": {"agree": 5, "disagree": 0}, "on_each_pair's_order": {"agree": 10, "disagree": 0}, "mean_difference": -0.098, "mean_absolute_difference_as_percent_of_the_mean_size": 3.3, "mean_absolute_difference_in_changes_between_members_as_percent_of_their_mean_size": 9.8}, "PBE0-D3(BJ) against r²SCAN+rVV10": {"on_each_member's_sign": {"agree": 5, "disagree": 0}, "on_each_pair's_order": {"agree": 10, "disagree": 0}, "mean_difference": -0.056, "mean_absolute_difference_as_percent_of_the_mean_size": 1.5, "mean_absolute_difference_in_changes_between_members_as_percent_of_their_mean_size": 2.7}, "r²SCAN against r²SCAN+rVV10": {"on_each_member's_sign": {"agree": 5, "disagree": 0}, "on_each_pair's_order": {"agree": 10, "disagree": 0}, "mean_difference": -0.006, "mean_absolute_difference_as_percent_of_the_mean_size": 0.5, "mean_absolute_difference_in_changes_between_members_as_percent_of_their_mean_size": 1.5}}}]}